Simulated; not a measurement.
{"formula": "Ca2MgWO6", "space_group": "P2_1/c", "property": "point defect", "of": {"defect": "Mg on W's site"}, "method": {"name": "r²SCAN supercell at one k-point, searched from several starting structures in PBEsol, relaxed in VASP, given its energies by single points in our DFT code, corrected for its size, and set against HSE06's band edges", "program": "VASP 6.6.1 for the supercells' structures, with our DFT code for their energies, our DFT code for the band edges and the permittivity, and pydefect 0.10.1 for the correction", "known_error": "This sort of defect wasn't checked systematically, but donors' levels deeper than 0.1 eV were 0.4 eV from measured ones on average, and anion vacancies' 0.6 eV, and localised holes were up to 0.8 eV too deep; formation energies were 0.5 eV off for Schottky and Frenkel pairs, nearly all in halides, and a like calculation of neutral oxygen vacancies was 0.8 eV off. All those tests but the oxygen vacancies' had VASP's energies for the supercells, and not our DFT code's. The cells weren't relaxed again in our DFT code, which would usually change the energies only slightly. A capture's relaxation and emission peak are more sensitive to that."}, "notes": ["Charges from +2 to −4 were calculated, in a supercell of 80 atoms whose images lie 10.8 Å apart. There, at one mean-value k-point, away from Γ, VASP relaxed 32 defect structures with PBEsol, and then, with r²SCAN, the best at each charge that the defect held. A relaxation stops, often at its first step in the second functional, once it is predicted to gain under 4 meV more in the first or 8 meV in the second, and that gain is counted. One that runs out of steps may have up to 50 meV left. The size correction (after Kumagai and Oba) uses a static permittivity of 18 to 21 by axis.", "The remaining notes are on the crystal's structure and ground state.", "In a wide-gap oxide of Ti, V, Nb, Ta, Mo or W, the gap in r²SCAN is typically 0 to 15% below the measured edge of absorption, by our tests."], "caution": "Some of these results are doubtful; see the notes after them.", "structure": {"cell": {"a": 5.402, "b": 5.556, "c": 9.396, "beta": 124.95}, "sites": [["Ca", "4e", 0.2362, 0.0509, 0.7478], ["Mg", "2a", 0, 0, 0], ["W", "2d", 0.5, 0, 0.5], ["O", "4e", 0.17, 0.1953, 0.4563], ["O", "4e", 0.2589, 0.7162, 0.4509], ["O", "4e", 0.3483, 0.0276, 0.2595]], "relaxed_in": "r²SCAN", "starting_structure": "a measured one from the Crystallography Open Database"}, "values": {"host_band_gap_eV": 4.85, "stable_charges": [0, -1, -2, -3, -4], "further_charges_may_be_stable": true, "transition_levels": [{"charges": "0/-1", "above_valence_band_eV": 1.53, "below_conduction_band_eV": 3.32}, {"charges": "-1/-2", "above_valence_band_eV": 2.03, "below_conduction_band_eV": 2.82}, {"charges": "-2/-3", "above_valence_band_eV": null, "below_conduction_band_eV": null}, {"charges": "-3/-4", "above_valence_band_eV": 2.94, "below_conduction_band_eV": 1.91, "kind": "hole localised at the defect"}], "formation_energy_with_fermi_level_at_valence_band_top_eV": {"0": 6.68, "-1": 8.21, "-2": 10.24, "-3": 12.29, "-4": 15.23}, "formation_energy_with_fermi_level_in_mid_gap_eV": 5.01, "growth_for_these_energies": {"favours_the_defect": "most", "chemical_potentials_from_elements_at_0_K_eV": {"Mg": -4.85, "W": -7.9}, "in_equilibrium_with": ["O₂ gas at 1000 K and 1 bar", "solid MgO from the Materials Project", "solid Ca₃WO₆ from the Materials Project"]}, "opposite_growth": {"chemical_potentials_from_elements_at_0_K_eV": {"Mg": -2.65, "W": 0.0}, "in_equilibrium_with": ["elemental W", "solid CaWO₄ from the Materials Project", "solid Ca₃WO₆ from the Materials Project"], "adds_to_formation_energy_eV": 5.71}, "unpaired_electrons": {"0": null, "-1": null, "-2": 2, "-3": 1, "-4": 0}, "capture_of_a_carrier": {"charge_before": -1, "captures": "electron", "zero_phonon_line_eV": 2.82, "relaxation_energy_eV": 0.72, "mean_phonon_energy_meV": 53, "huang_rhys_factor": 13.5, "classical_barrier_to_nonradiative_capture_eV": 1.54, "emission_peak_if_radiative_eV": 2.1, "emission_width_at_300_K_eV": 0.52}}, "ground_state": {"method": "r²SCAN", "program": "our DFT code", "energy_above_hull_meV_per_atom": 0, "magnetic_order": "none"}, "notes_on_the_results": {"notes": ["Aligned by the mean electrostatic potential, HSE06's valence-band top lies 0.74 eV below r²SCAN's, and its conduction-band bottom 0.39 eV above r²SCAN's, whose gap is 3.72 eV with the supercell's settings. These values leave out spin–orbit coupling, which narrows the ground state's gap by 0.08 eV. Unless it is said below, a deep level stays put while those edges move, so its depth changes by that edge's shift.", "The formation energies and levels are from single points in our DFT code with r²SCAN, at the same k-point, on the structures that VASP relaxed: the perfect cell's and the defect's at charges of +2, +1, 0, −1, −2, −3 and −4, and also as the trapped hole distorts it. The elements' energies are our DFT code's too, as the chemical potentials are. The structures, the spins, the orbitals that decide which states count and the relaxation that follows a capture are VASP's. So are r²SCAN's own gap and band edges above, and the energy by which the perfect crystal traps a carrier, which therefore compares only roughly with the energies here.", "The level (−2/−3) isn't settled, since if the localised hole comes out too deep, it comes out too near the valence band. The crossing (−2/−4) doesn't depend on that, and lies 2.49 eV above the valence-band top. At the level (−3/−4) the hole is localised on a single O (one with 3 Ca and 2 Mg neighbours). Its energy is taken from the orbital that it empties, in the distorted cell with that orbital filled, since r²SCAN would spread it out, and moves with the valence-band top from r²SCAN to HSE06.", "At a charge of −4, it has 6 O at 2.03 to 2.06 Å, where W had 6 O at 1.92 Å. At a charge of −2, with two unpaired electrons and 86% of the atoms' spin on six O, it has 6 O at 2.00 to 2.06 Å, where W had 6 O at 1.92 Å. At a charge of −1, with three unpaired electrons and 88% of the atoms' spin on six O, it has 6 O at 1.99 to 2.04 Å, where W had 6 O at 1.92 Å. At a charge of 0, with four unpaired electrons and 87% of the atoms' spin on six O, it has 6 O at 1.96 to 2.02 Å, where W had 6 O at 1.92 Å. At a charge of +1, with three unpaired electrons and 79% of the atoms' spin on four O, it has 6 O at 1.92 to 1.99 Å, where W had 6 O at 1.92 Å, and one O atom has moved 0.9 Å off its site, and two O have formed a bond of 1.47 Å. At a charge of −3 the defect has the localised hole. 67% of its orbital is on one O, with 13% on another O nearby. The first O's 2 bonds to Mg, of 1.93 to 2.05 Å, lengthen by 0.05 Å, and its 3 bonds to Ca, of 2.21 to 2.41 Å, lengthen by between 0.08 and 0.14 Å.", "At a charge of −1 the defect can capture an electron from the conduction-band bottom, which frees 2.82 eV. The atoms then move, by 2.3 amu^½ Å in mass-weighted distance, and give 0.72 eV to phonons, so the emission peaks at 2.10 eV. Of that relaxation, 0.36 eV is the correction for the cell's size, mostly for the ions' polarisation beyond it. The motion and its forces are only those within the cell. By the forces that set off that motion, the phonons' mean energy is 53 meV, and so the Huang–Rhys factor is 13. That makes the band 0.46 eV wide at half its height in the cold, and 0.52 eV at 300 K. The two states' parabolas cross 1.5 eV up, which is the classical barrier to capture without light. Any error in HSE06's gap passes into these energies. Stiff modes rule the phonons' mean energy, so the Huang–Rhys factor is a lower bound. The electron is taken from its band's edge, though by this method it first traps itself in this crystal, by 0.54 eV, which would lower the zero-phonon line by as much. In our tests in GaN, this method's emission peaks were 0.15 to 0.9 eV too low.", "The spin isn't settled, since with two unpaired electrons the charge of 0 lies only about 0.06 eV higher than with four; and with one unpaired electron the charge of −1 lies only about 0.07 eV higher than with three.", "At a charge of +1, but for the move of the valence-band top to HSE06's, holes are bound hardly more deeply than in the perfect crystal, if at all, and may lie on the host. So that charge isn't counted. By this method a hole also traps itself in the perfect crystal, by 0.85 eV, so no more than the rest of its depth binds it to the defect. Whether a charge more positive than 0 is stable isn't known, since that turns on an energy that this method can't give.", "These numbers aren't settled, and are only for information. With the Fermi level at the valence-band top, the formation energy came out at 5.24 eV at a charge of +1. Counted from the valence-band top, the runs put the level (+1/0) at 1.44 eV and the level (−2/−3) at 2.05 eV.", "O₂ is taken as no richer than at 1000 K and 1 bar, and all else is at 0 K. With the Fermi level less than 1.04 eV below the conduction-band bottom its energy is below zero, so it would form until it had pushed the Fermi level back.", "The size correction reaches 2.6 eV, so the energy at a charge of −4 is less sure. The charge −2 is stable by only 0.01 eV, which is within this method's error, so it may not be stable at all. Each charge's spin was chosen at a k-point that splits degenerate levels, and in PBEsol unless another came close there, so a higher one may be the true one. Only the nearest neighbours are listed, so longer bonds may be left out. In such a compound of W, HSE06's gap may be too wide as well as too narrow, and the levels' depths err with it. The edges' error also passes into the formation energies of charged states, and of those with a shallow or localised carrier."]}, "run_times": {"this_property": ["Our DFT code, r²SCAN single point, 10 runs: from 10 s (20 atoms, 36 k-points) to 3.2 min (80 atoms, 1 k-point, spin-polarised, charged cell) on 4 vCPUs, summing to 16 min.", "Our DFT code, HSE06 single point with band energies (20 atoms, 24 k-points, bands at 4 k-points): 66 s on 16 vCPUs (AMD EPYC).", "Our DFT code, r²SCAN single point with band energies, 2 runs (20 atoms, 90 k-points): 12 s (bands at 4 k-points) and 29 s (bands at 14 k-points) on 4 vCPUs.", "Our DFT code, r²SCAN DFPT Γ-point phonons, permittivity and Born charges with their ground state (20 atoms, 36 k-points, further k-points of its own for the field's response): 56 s on 16 vCPUs (AMD EPYC).", "pydefect, finite-size charge corrections, 44 runs: 2 to 7 s each on 4 vCPUs, summing to 1.9 min.", "Its runs, timed or not, include those on the perfect crystal, and any on an element, but not those behind its hull of competing phases."]}}